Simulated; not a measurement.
{"formula": "PuOCl", "space_group": "R-3m", "property": "magnetic ground state among collinear orders", "method": {"name": "r²SCAN+rVV10", "program": "dft", "known_error": "On compounds of Ce, Yb and the actinides in our tests, it told rightly whether a magnet has a net moment or is an antiferromagnet in 29 of 41, and gave moments to 30 of 43 that have no magnetic order."}, "notes": ["The moments are spins alone, and a site's is that within a sphere whose radius is about 0.4 of its atom's shortest bond.", "The values with spin–orbit coupling rest on a further run, with no atom moved and the spins started along c. All the others leave it out. A small change in an actinide's spin doesn't show that the coupling matters little.", "A partly filled 5f shell has several states in r²SCAN, and a calculation can end in one that is up to 0.1 eV per atom above the lowest, with another gap and another ranking of the magnetic orders.", "The moments on plutonium are the spins alone, without the orbital moment, which opposes the spin and is usually as large or larger. The real moments on plutonium, and their order, may be quite different, or they may vanish. With five 5f electrons plutonium's real moment is about 1 μB at most, and with six it is zero, so a larger spin here doesn't mean a larger real moment.", "r²SCAN puts the filled 5f levels of plutonium too high and the empty ones too low, so the real gap may be much wider than r²SCAN's, as it was by 1.5 to 2 eV in our tests of three dioxides.", "With spin–orbit coupling a gap in r²SCAN+rVV10 is usually too narrow, so it needn't be nearer the real one than the gap without."], "caution": "Some of these results are doubtful; see the notes after them.", "values": {"magnetic_order": "antiferromagnetic", "kind_of_order_is_decided_in_this_method": true, "net_moment_μB_per_formula_unit": 0.0, "site_moments_μB": {"Pu": [4.34, -4.34]}, "with_spin_orbit": {"sizes_of_spin_moments_μB": {"Pu": 4.17}}, "without_it_on_the_same_k_points": {"sizes_of_spin_moments_μB": {"Pu": 4.35}}, "list_of_orders_from_another_structure_or_filling": [{"order": "spins opposed in 2/3 of the Pu–Pu pairs at 3.73 Å, 1/3 at 5.44 Å and 1/3 at 6.70 Å", "energy_meV_per_magnetic_atom": -43}, {"order": "spins opposed in 2/3 of the Pu–Pu pairs at 3.73 Å, 1/3 at 5.44 Å and 2/3 at 6.70 Å", "energy_meV_per_magnetic_atom": -43}, {"order": "spins opposed in 1/3 of the Pu–Pu pairs at 3.73 Å, all at 5.44 Å and 2/3 at 6.70 Å", "energy_meV_per_magnetic_atom": -38}, {"order": "spins opposed in 2/3 of the Pu–Pu pairs at 3.73 Å, none at 5.44 Å and 2/3 at 6.70 Å", "energy_meV_per_magnetic_atom": -38}, {"order": "spins opposed in all of the Pu–Pu pairs at 3.73 Å, all at 5.44 Å and none at 6.70 Å", "energy_meV_per_magnetic_atom": -9.4}, {"order": "the ground state's order (spins opposed in all of the Pu–Pu pairs at 3.73 Å, all at 5.44 Å and all at 6.70 Å)", "energy_meV_per_magnetic_atom": -9.0}, {"order": "parallel spins", "energy_meV_per_magnetic_atom": 0}]}, "structure": {"cell": {"a": 3.93, "c": 28.074}, "sites": [["Pu", "6c", 0, 0, 0.2195], ["O", "6c", 0, 0, 0.1363], ["Cl", "6c", 0, 0, 0.385]], "relaxed_in": "r²SCAN+rVV10", "starting_structure": "a calculated one from the Alexandria database"}, "ground_state": {"method": "r²SCAN+rVV10", "program": "dft", "energy_above_hull_meV_per_atom": 63}, "notes_on_the_results": {"notes": ["By their coarse meshes of k-points, the list's energies can be several meV off.", "The crystal lies 63 meV per atom above another structure of this formula, a measured one (COD 9009179) in space group P4/nmm.", "Spins are opposed in all of the Pu–Pu pairs at 3.74 Å and in none at 3.93 Å. The spins form alternating (001) layers, 3.0 to 6.4 Å apart.", "This is the lowest state found from ten collinear starts. The list's distances and energies, per Pu, are from rougher runs with fewer k-points, on the structure to which parallel spins first relaxed. With the two compared states relaxed and with the full k-points, this state lies 9.2 meV per Pu below parallel spins. The order that is lowest in the list has no final run to set against this one, so the pattern of the opposed spins is in doubt. The list leaves out further states, from −38 up. In the list, the state at 0 is a metal.", "Parallel spins gain 45 meV per Pu by a distortion that changes the crystal's symmetry, to which an opposed order led, and the comparison allows for that. Much of that gain may come from another filling of the f orbitals, and not from the atoms' moves.", "A distortion to a lower symmetry strains the crystal by up to 0.3% and shifts atoms by up to 0.02 Å, which is averaged out in the structure that is given. Before that averaging, Pu has 4 O at 2.33 to 2.37 Å.", "The list is from before parallel spins gained 45 meV per Pu, so its differences hold much of that gain, and aren't couplings of the spins."]}}